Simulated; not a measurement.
{"formula": "HfI3", "space_group": "P6_3/mcm", "property": "Bader charges", "method": {"name": "r²SCAN+rVV10, with Bader's analysis of the density", "program": "our DFT code", "known_error": "In our tests on over 100 crystals, our DFT code's and VASP's mean charges of an element differed by 0.01 e in the median, and by about 0.3 e at most, in perchlorates, where our DFT code's match a calculation with all the electrons."}, "notes": ["A Bader charge is not an oxidation state: in a salt it's usually smaller, and in an alloy it also counts how the atoms share the space.", "Our own script averages the atoms' charges, and gives any maximum of the density on a bond between two like atoms of a non-metal or metalloid to those atoms.", "Electrons between the atoms, as in an electride, count as an atom's unless the density has a maximum there.", "The values leave out spin–orbit coupling."], "structure": {"cell": {"a": 7.306, "c": 6.419}, "sites": [["Hf", "2b", 0, 0, 0], ["I", "6g", 0.328, 0, 0.25]], "relaxed_in": "r²SCAN+rVV10", "starting_structure": "a calculated one from the Materials Project"}, "values": {"mean_charges_e": {"Hf": 1.69, "I": -0.56}, "mean_basin_volumes_Å3": {"Hf": 15.0, "I": 44.4}}, "ground_state": {"method": "r²SCAN+rVV10", "program": "our DFT code", "energy_above_hull_meV_per_atom": 0, "magnetic_order": "none"}, "run_times": {"this_property": ["Our DFT code, r²SCAN+rVV10 single point with Bader charges (8 atoms, 392 k-points): 35 s on 4 vCPUs (AMD EPYC)."]}}